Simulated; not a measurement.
{"formula": "ZrO2", "space_group": "P4_2/nmc", "property": "point defect", "of": {"defect": "Hf on Zr's site"}, "method": {"name": "r²SCAN supercell at one k-point, searched from several starting structures in PBEsol, relaxed in VASP, given its energies by single points in our DFT code, corrected for its size, and set against HSE06's band edges, with VASP's changes of energy in a larger supercell of 144 atoms", "program": "VASP 6.6.1 for the supercells' structures, with our DFT code for their energies, our DFT code for the band edges and the permittivity, and pydefect 0.10.1 for the correction", "known_error": "This sort of defect wasn't checked systematically, but donors' levels deeper than 0.1 eV were 0.4 eV from measured ones on average, and anion vacancies' 0.6 eV; formation energies were 0.5 eV off for Schottky and Frenkel pairs, nearly all in halides, and a like calculation of neutral oxygen vacancies was 0.8 eV off; those tests had no larger supercell. All those tests but the oxygen vacancies' had VASP's energies for the supercells, and not our DFT code's. The cells weren't relaxed again in our DFT code, which would usually change the energies only slightly."}, "notes": ["Charges from +2 to −2 were calculated, in a supercell of 60 atoms whose images lie 9.6 Å apart. There, at one mean-value k-point, away from Γ, VASP relaxed 18 defect structures with PBEsol, and then, with r²SCAN, the best at each charge that the defect held. A relaxation stops, often at its first step in the second functional, once it is predicted to gain under 4 meV more in the first or 8 meV in the second, and that gain is counted. One that runs out of steps may have up to 50 meV left. The size correction (after Kumagai and Oba) uses a static permittivity of 18 to 75 by axis.", "Where Hf has a partly filled d or f shell, its levels are less sure, since r²SCAN misplaces such a shell.", "O₂ is taken as no richer than at 1000 K and 1 bar, and all else is at 0 K.", "The remaining notes are on the crystal's structure and ground state.", "The gap in r²SCAN is typically 20 to 30% too narrow, by our tests."], "caution": "Some of these results are doubtful; see the notes after them.", "values": {"host_band_gap_eV": 5.71, "stable_charges": [0], "further_charges_may_be_stable": true, "transition_levels": [], "formation_energy_with_fermi_level_at_valence_band_top_eV": {"0": 0.15}, "formation_energy_with_fermi_level_in_mid_gap_eV": 0.15, "growth_for_these_energies": {"favours_the_defect": "most", "chemical_potentials_from_elements_at_0_K_eV": {"Hf": -0.73, "Zr": -0.47}, "in_equilibrium_with": ["solid HfO₂ from the Materials Project"]}}, "structure": {"origin_choice": 2, "cell": {"a": 3.601, "c": 5.228}, "sites": [["Zr", "2a", 0.75, 0.25, 0.75], ["O", "4d", 0.25, 0.25, 0.0532]], "relaxed_in": "r²SCAN", "starting_structure": "a calculated one from the Materials Project"}, "ground_state": {"method": "r²SCAN", "program": "our DFT code", "energy_above_hull_meV_per_atom": 27, "magnetic_order": "none"}, "notes_on_the_results": {"notes": ["Aligned by the mean electrostatic potential, HSE06's valence-band top lies 0.73 eV below r²SCAN's, and its conduction-band bottom 0.39 eV above r²SCAN's, whose gap is 4.59 eV with the supercell's settings. Unless it is said below, a deep level stays put while those edges move, so its depth changes by that edge's shift.", "The formation energies and levels are from single points in our DFT code with r²SCAN, at the same k-point, on the structures that VASP relaxed: the perfect cell's and the defect's at charges of +2, +1 and 0, and also as the trapped hole distorts it. The elements' energies are our DFT code's too, as the chemical potentials are. The structures, the spins, the orbitals that decide which states count, the changes in the larger supercell and the relaxation that follows a capture are VASP's. So are r²SCAN's own gap and band edges above.", "With r²SCAN, VASP also relaxed the states that are stable or nearly so in a larger supercell, of 144 atoms whose images lie 12.7 Å apart, and corrected them likewise. That changed their energies by +0.06 eV at +2, −0.09 eV at +1 and 0.00 eV at 0. The results include those changes, while the structures, the relaxation that follows a capture and any other state's energy are the first cell's. Counting from the valence-band top, the first cell alone gave (+2/0) at 1.30 eV. Not all of that is settled.", "At a charge of 0, it has 8 O at 2.06 to 2.38 Å, where Zr had 8 O at 2.07 to 2.40 Å. At a charge of +2, it has 7 O at 2.00 to 2.26 Å, where Zr had 8 O at 2.07 to 2.40 Å, and lies 0.3 Å off the site, and one O atom has moved 1.2 Å off its site.", "The following capture's numbers are only for information, and aren't settled, since the energy of one of its two charges isn't. At a charge of +2 the defect can capture an electron from the conduction-band bottom, which frees 3.95 eV. The energy that the atoms then give to phonons is uncertain, since before they move the captured carrier may lie partly in a band, so it isn't given, and nor is what follows from it. Any error in HSE06's gap passes into these energies. This capture is at the level (+2/+1), 1.75 eV above the valence-band top and 3.95 eV below the conduction-band bottom. That isn't among the levels above, since the state at a charge of +1 misses being stable by 0.48 eV where it comes nearest. In that state, with one unpaired electron and 82% of the atoms' spin on two O, it has 8 O at 2.02 to 2.59 Å, where Zr had 8 O at 2.07 to 2.40 Å.", "The last two holes at a charge of +2 were also put into the perfect crystal, in the first supercell, with their distortion, and relaxed as the defect was. That test has VASP's energies. Their level there is 1.16 eV above the valence-band top. The defect's own level can't be set directly against that, since its size correction puts the whole charge at the guest. With the guest and the pair corrected as two point charges instead, the defect binds each hole 0.06 eV more deeply than the perfect crystal does. The crystal may also hold a deeper pair of another kind, which wasn't sought.", "At a charge of +2 the last two holes are bound hardly more deeply, if at all, than a pair that the perfect crystal holds by itself. So they may well be the host's, and that charge isn't counted. Whether a charge more positive than 0 is stable isn't known, since that turns on an energy that this method can't give.", "These numbers aren't settled, and are only for information. With the Fermi level at the valence-band top, the formation energy came out at −2.39 eV at a charge of +2 and −0.64 eV at +1. Counted from the valence-band top, the runs put the level (+2/0) at 1.27 eV.", "An electron that might trap itself beside it wasn't sought. This Hf has no valence electron left to give once the defect's charge is 0, so at +2 the further holes are on the host's atoms, some of which may have formed a new bond. Only the nearest neighbours are listed, so longer bonds may be left out. HSE06 often makes so wide a gap too narrow, by a few tenths of an eV or, in the widest, by over 2 eV, so levels may lie further from one edge or both than is given, and one just inside the true gap may be missed. The edges' error also passes into the formation energies of charged states, and of those with a shallow or localised carrier.", "The remaining notes are on the crystal's structure and ground state.", "The crystal lies 27 meV per atom above another structure of this formula, a measured one (COD 2300296) in space group P2_1/c."]}, "run_times": {"this_property": ["Our DFT code, r²SCAN single point, 6 runs: from 6 s (6 atoms, 150 k-points) to 42 s (60 atoms, 1 k-point) on 4 vCPUs (Intel Xeon), summing to 1.9 min.", "Our DFT code, HSE06 single point with band energies (6 atoms, 72 k-points, bands at 4 k-points): 11 s on 16 vCPUs (AMD EPYC).", "Our DFT code, r²SCAN single point with band energies, 2 runs (6 atoms, 256 k-points): 3 s (bands at 20 k-points) and 9 s (bands at 4 k-points) on 4 vCPUs (Intel Xeon).", "Our DFT code, r²SCAN DFPT Γ-point phonons, permittivity and Born charges with their ground state (6 atoms, 150 k-points, further k-points of its own for the field's response): 19 s on 4 vCPUs (AMD EPYC).", "pydefect, finite-size charge corrections, 30 runs: 2 to 4 s each on 4 vCPUs, summing to 72 s.", "Its runs, timed or not, include those on the perfect crystal, and any on an element, but not those behind its hull of competing phases."]}}